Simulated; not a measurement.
{"formula": "HfFeAl", "space_group": "P-62m", "property": "magnetic ground state among collinear orders", "method": {"name": "r²SCAN", "program": "dft", "known_error": "On metals of V to Ni other than oxides and halides in our tests, it told rightly whether a magnet has a net moment or is an antiferromagnet in 82 of 96, made strong magnets' net moments 14% too large on average, and gave moments to 13 of 22 that have no magnetic order. Its competing phases and elements may have used any of our builds. Put on one zero, their energies agreed within 0.13 meV per atom in nine of ten, but about one magnetic run in fifty ended in another state."}, "notes": ["The moments are spins alone, and a site's is that within a sphere whose radius is about 0.4 of its atom's shortest bond.", "A label such as Fe1 counts that element's sites, in the structure's order.", "The values with spin–orbit coupling rest on a further run, with no atom moved and the spins started along c. All the others leave it out.", "Moments that are too large can reverse the polarisation's sign, as they do in iron.", "r²SCAN puts the magnetic metals Cr, Fe and Co too low in energy beside many of their compounds, so one that has been made can seem unstable, most of all where that element is among its competing phases.", "In our tests r²SCAN made most magnetic metals' net moments too large, a few by over half. A weak moment can be several times too large, and even a large one may not be real."], "caution": "Some of these results are doubtful; see the notes after them.", "values": {"magnetic_order": "ferrimagnetic", "kind_of_order_is_decided_in_this_method": true, "net_moment_μB_per_formula_unit": 0.29, "magnetisation_T": 0.07, "site_moments_μB": {"Hf": -0.19, "Fe1": -1.89, "Fe2": 1.97}, "spin_polarisation_at_fermi_level_percent": -5, "with_spin_orbit": {"sizes_of_spin_moments_μB": {"Hf": 0.18, "Fe": 1.94}, "net_spin_moment_μB_per_formula_unit": 0.28}, "without_it_on_the_same_k_points": {"sizes_of_spin_moments_μB": {"Hf": 0.19, "Fe": 1.94}, "net_spin_moment_μB_per_formula_unit": 0.27}, "list_of_orders": [{"order": "the ground state's order (spins opposed in none of the Fe1–Fe1 pairs at 3.42 Å, none of the Fe2–Fe2 pairs at 4.01 Å and all of the Fe1–Fe2 pairs at 4.36 Å)", "energy_meV_per_magnetic_atom": 0}, {"order": "spins opposed in none of the Fe1–Fe1 pairs at 3.42 Å, 2/3 of the Fe2–Fe2 pairs at 4.01 Å and 2/3 of the Fe1–Fe2 pairs at 4.36 Å", "energy_meV_per_magnetic_atom": 21}, {"order": "spins opposed in none of the Fe1–Fe1 pairs at 3.42 Å, all of the Fe2–Fe2 pairs at 4.01 Å and half of the Fe1–Fe2 pairs at 4.36 Å", "energy_meV_per_magnetic_atom": 58}, {"order": "spins opposed in all of the Fe1–Fe1 pairs at 3.42 Å, none of the Fe2–Fe2 pairs at 4.01 Å and half of the Fe1–Fe2 pairs at 4.36 Å", "energy_meV_per_magnetic_atom": 101}]}, "structure": {"cell": {"a": 6.938, "c": 3.423}, "sites": [["Hf", "3f", 0.405, 0, 0], ["Fe", "1a", 0, 0, 0], ["Fe", "2d", "1/3", "2/3", 0.5], ["Al", "3g", 0.7459, 0, 0.5]], "relaxed_in": "r²SCAN", "starting_structure": "a calculated one from the Alexandria database"}, "ground_state": {"method": "r²SCAN", "program": "dft", "energy_above_hull_meV_per_atom": 125}, "notes_on_the_results": {"notes": ["By their coarse meshes of k-points, the list's energies can be several meV off.", "The polarisation is averaged over about 0.1 eV, and is negative since it favours the minority spin.", "Another structure of this formula, one from the Materials Project in space group Amm2, lies 116 meV per atom below the crystal.", "Spins are parallel out to 4.01 Å, and opposed in all of the Fe1–Fe2 pairs at 4.36 Å and in none of the Fe2–Fe2 pairs at 5.27 Å.", "This is the lowest state found from 15 collinear starts. The list's distances and energies, per Fe, are from rougher runs with fewer k-points, on the structure relaxed from parallel spins. Some spins of a parallel start turned over by themselves, so there is no relaxed parallel state to compare with. The list leaves out further states, from +65 up."]}}